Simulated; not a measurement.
{"step": "Mo(CH2CHCH2)Cp(CO)2* → Mo(cyclo[CCHCHCHCH])(CH2CHCH2)(CO)2* + H*", "covered_by": "(Cp)*, 3 in the cell, or 1.8 a nm²", "abbreviations": {"Cp": "cyclopentadienyl, C5H5"}, "face": "Mo(321)", "about": "Part of a network of reactions for the thermal atomic layer deposition of Mo on itself. The slab was cut from the crystal at rev-vdW-DF2's lattice (a = 3.149 Å), and is 8.2 Å thick, with its lowest 45% of atoms held. It has narrow (110) terraces, between close-packed steps. In rev-vdW-DF2's tests of this slab with Cl, CO and an adatom, a finer k-mesh than the energies' moved an energy of adsorption by up to 0.02 eV (0.9%), a wider cell (where the site was the same) by 0.010 eV (0.5%), and more held layers by 0.007 eV (0.4%), where the percentages are of those energies' mean size.", "method": "Plane-wave PAW DFT in our DFT code. rev-vdW-DF2 made the structures and vibrations, from starts that learned potentials proposed, and r²SCAN+rVV10, optB88-vdW and RPBE are single points on those structures. optB88-vdW is close kin to rev-vdW-DF2, so their agreement shows little. RPBE has no dispersion, so it binds large fragments too weakly, to the slab and to each other. A star marks what is adsorbed. Energies are electronic, with no zero-point energy unless they say so. PET-MAD ran with D3 dispersion. The slab is Mo99, with its lowest 45 atoms held, in a cell of 1.67 nm² by 25 Å, with a dipole correction. Its k-mesh is 2×2 shifted for structures and 2×2 shifted for energies, which are extrapolated from a Gaussian smearing of 0.2 eV. Each energy had a search for lower electronic states. rev-vdW-DF2's also tested for a magnet, and the other methods have spin only where it found one. In a bond or a structure the slab's atoms are marked (s) and the layer's (l), and z is from the slab's highest atom under the layer alone. Atoms count as bonded within 1.22 times the sum of their covalent radii plus 0.1 Å, and hollows of different stacking aren't told apart. Wavenumbers are with the slab held still, so by the reduced mass the stretch of a bond to one of its atoms is too low, by up to about half where that atom is much the lighter. The layer is held still too, so the stretch of a heavy atom's bond to one of its light atoms can be several times too low. The layer's copies are spectators, and whatever the equation names is added to them. Every structure has that same count, which stay whole on the slab but are arranged anew, and its energy is taken against the layer alone, as its own search arranged it, which needn't be the lowest way. What is added can squeeze the spectators into the rest of a small cell, which can cost more than on a wide face at this coverage. Only a metal atom that is added, bare or in a complex, may bond to spectators, and not if one of its ligands is their like. Any other bond to one counts as another species, and so as another step. Whether such a layer would form, or last at a process's temperature, isn't tested here. Each reactant and product is at its lowest found, in a cell of its own with the whole layer. But Mo(CH2CHCH2)Cp(CO)2* was sought by landing the free molecule, so a lower form may lie behind a barrier. A path may pass through such a form, and the values still count from the given one.", "the_layer_alone_in_rev-vdW-DF2": {"copies_by_their_bonds": {"C to 1 Mo; C to 2 Mo (×4)": 2, "C to 1 Mo (×4); C to 2 Mo": 1}}, "search": "The learned potential PET-MAD began 18 scans and 40 guesses with the bonds half made, tried tops in 112 further arrangements of the spectators, and refined the lowest. A further search put DFT's top on the clean face among the spectators. Another search began from a low pose of Mo(CH2CHCH2)Cp(CO)2* that DFT had relaxed. DFT tried only the lowest few paths, and a lower one may exist. Moves between sites, of the spectators too, are taken to be faster than the step.", "known_errors": ["Against 15 barriers of small molecules on Ru, Rh, Ir and NiAl, derived from measurements (three are those of functionals that match molecular beams, one of them RPBE), the mean absolute error was 0.41 eV (46% of the mean size) in rev-vdW-DF2, 0.50 (55%) in r²SCAN+rVV10, 0.35 (39%) in optB88-vdW and 0.16 (18%) in RPBE. On average rev-vdW-DF2 put the 7 from the gas 0.56 eV (77%) too low, the 5 splittings on the surface 0.29 eV (31%) too low and the 3 recombinations 0.28 eV (22%) too high. In rev-vdW-DF2, 29 differences between them of over 0.2 eV (0.87 on average) were 58% off, and 86% had the right sign. So rev-vdW-DF2 missed our pass mark (0.2 eV and 25%, with differences under 50% off and 85% right in sign). RPBE met it. Trends between faces are barely tested. No measured case had a halogen, a precursor or a large ligand, or was on Mo or a silicide.", "In all 26 whole reactions that were checked against tabulated enthalpies (of metal halides, carbonyls and RuO₄), all four methods put the way from the gaseous precursor to the film too far uphill, by a mean 1.6 to 1.9 eV a molecule (47% to 57% of the mean size). Their spread doesn't show this error, and how it's shared among the steps is unknown.", "That check is of clean faces. Among spectators only two values were checked, water's binding among O on Ru and CO's barrier to burning among O on Rh (with 0.44 of a layer, against the measured 0.5), and the mean absolute error was 0.18 eV (20% of the mean size) in rev-vdW-DF2, 0.33 (37%) in r²SCAN+rVV10, 0.18 (21%) in optB88-vdW and 0.27 (30%) in RPBE. These are too few for a pass.", "A lower arrangement may exist. A fragment that is no step's reactant has seldom had such a start.", "Of 161 random states and tops on covered faces, a search twice as long from another seed found one lower by over 0.1 eV for 29 (18%), by 1.12 eV at most, and only a higher one for 25. It found one for 1 of the 2 that had none.", "In 14 random cases with no spin in the narrower cells, VASP's r²SCAN+rVV10 gave the saddles' heights over their two ends within 0.008 eV of this program's on average (1.0% of their mean size), and 0.04 eV at worst."], "outcome": "The top is a saddle that was converged on DFT's forces, with a negative curvature along its mode. DFT relaxations from its two sides gave the structures before and after it. Those could stop at 0.05 eV/Å, so either may be a shelf and no true minimum.", "top_above_the_reactants_eV": {"covered": {"rev-vdW-DF2": 0.96, "r²SCAN+rVV10": 0.98, "optB88-vdW": 1.07, "RPBE": 1.06, "range": "0.11 eV, 11% of their mean size (0.11 eV without RPBE)"}, "clean": {"rev-vdW-DF2": 0.93, "r²SCAN+rVV10": 0.95, "optB88-vdW": 1.02, "RPBE": 0.99}}, "top_above_the_free_molecule_eV": {"covered": {"rev-vdW-DF2": -4.19, "r²SCAN+rVV10": -4.89, "optB88-vdW": -3.71, "RPBE": -0.12, "range": "4.77 eV, 148% of their mean size (1.18 eV without RPBE)", "signs": "agree"}, "clean": {"rev-vdW-DF2": -4.76, "r²SCAN+rVV10": -5.41, "optB88-vdW": -4.16, "RPBE": -1.36}}, "rise_of_the_top_from_the_clean_face_eV": {"rev-vdW-DF2": 0.56, "r²SCAN+rVV10": 0.52, "optB88-vdW": 0.45, "RPBE": 1.24, "range": "0.79 eV, 114% of their mean size (0.11 eV without RPBE)", "signs": "agree"}, "entrance": "PET-MAD pressed the molecule through the layer onto the slab and lifted it off in several ways, and DFT relaxed only the highest point of the lowest one or two, with the height of its centre held and springs that keep its bonds from stretching far, which can raise it. A point whose layer then moved by over 0.8 Å is passed over, so the easiest way in may be lower. It lay 4.6 Å from the slab, and at -0.32 eV against the free molecule in rev-vdW-DF2. So no clear barrier over the gas was seen, but the potential may hide one further in. The layer moved by up to 0.6 Å in that relaxation, so a point further in may lie higher.", "rates": {"about": "By transition-state theory, at kT/h over the highest in free energy of the top and the two sides, with no tunnelling, diffusion or count of equivalent paths. Where two fragments meet, a constant is per site, and is to be multiplied by both coverages. The adsorbate's atoms vibrate harmonically on a rigid slab, with imaginary modes and those under 50 cm⁻¹ raised to that, which understates the entropy of what is loosely bound. They leave out the layer's own vibrations and the entropy of its arrangements. The products apart have no energy here, so no rise to them is counted.", "°C": [200, 300, 400], "forward": {"rev-vdW-DF2_zero_point_change_to_the_top_eV": -0.19, "rev-vdW-DF2_prefactor_over_the_top_at_300_°C_per_s": "7.2e+12", "log10_rate_constant_per_s": {"rev-vdW-DF2": [4.6, 6.1, 7.1], "r²SCAN+rVV10": [4.3, 5.9, 7.0], "optB88-vdW": [3.4, 5.1, 6.3], "RPBE": [3.4, 5.2, 6.4], "range": [1.2, 1.0, 0.8], "range_without_RPBE": [1.2, 1.0, 0.8]}}, "from_the_gas": {"about": "Of an ideal gas that is trapped at every collision, and then either leaves or takes this step, on 15 sites a nm². It assumes a free way to where the path begins, which may be a ready hole in the layer, so the real chance may be orders of magnitude lower.", "collisions_per_site_and_s_at_10_Pa": [5000.0, 4600.0, 4200.0], "log10_chance_per_collision_if_the_way_in_is_free": {"rev-vdW-DF2": [0.0, 0.0, 0.0], "r²SCAN+rVV10": [0.0, 0.0, 0.0], "optB88-vdW": [0.0, 0.0, 0.0], "RPBE": [-3.2, -4.1, -4.7], "range": [3.2, 4.1, 4.7], "range_without_RPBE": [0.0, 0.0, 0.0]}}}, "in_rev-vdW-DF2": {"apart": {"Mo(CH2CHCH2)Cp(CO)2*": "Mo to 6 Mo; C to 3 Mo (×3); H to 1 Mo (×3); C to 1 Mo (×6); C to 2 Mo; O to 1 Mo (×2)"}, "along_the_path": {"before": {"eV_against_the_top_on_the_structures_mesh": -0.96, "parting_C10–H11_Å": 1.09, "bonded": "Mo to 6 Mo; C to 3 Mo (×3); H to 1 Mo (×3); C to 1 Mo (×6); C to 2 Mo; O to 1 Mo (×2)"}, "top": {"eV_against_the_top_on_the_structures_mesh": 0.0, "parting_C10–H11_Å": 1.52, "bonded": "Mo to 6 Mo; C to 3 Mo (×3); H to 1 Mo (×4); C to 1 Mo (×5); C to 2 Mo (×2); O to 1 Mo (×2)"}, "after": {"eV_against_the_top_on_the_structures_mesh": -0.94, "parting_C10–H11_Å": 3.4, "bonded": "Mo to 6 Mo; C to 3 Mo (×3); H to 1 Mo (×3); C to 1 Mo (×5); C to 2 Mo (×2); H to 3 Mo; O to 1 Mo (×2)"}}, "at_the_top": {"bonds_to_the_slab_Å": {"Mo1–Mo(s)": [2.58, 2.63, 2.92, 2.96, 3.0, 3.12], "C2–Mo(s)": [2.25, 2.27, 2.37], "H3–Mo(s)": [2.05], "H4–Mo(s)": [1.92], "C5–Mo(s)": [2.6], "C7–Mo(s)": [2.41], "H9–Mo(s)": [1.99], "C10–Mo(s)": [2.24, 2.33], "H11–Mo(s)": [1.91], "C12–Mo(s)": [2.31], "C14–Mo(s)": [2.31], "C16–Mo(s)": [2.3], "C18–Mo(s)": [2.38, 2.5], "C20–Mo(s)": [2.1, 2.21, 2.25], "O21–Mo(s)": [2.12], "C22–Mo(s)": [2.22, 2.33, 2.49], "O23–Mo(s)": [2.23]}, "own_bonds_Å": {"C2–H3": 1.14, "C2–H4": 1.22, "Mo1–C5": 2.5, "C2–C5": 1.47, "Mo1–C7": 2.27, "C5–C7": 1.44, "C7–H9": 1.16, "C10–C12": 1.44, "C12–C14": 1.43, "Mo1–C16": 2.57, "C14–C16": 1.45, "C10–C18": 1.43, "C16–C18": 1.44, "Mo1–C20": 2.23, "C20–O21": 1.33, "Mo1–C22": 2.08, "C22–O23": 1.28}, "bader_charge_e": -3.58, "bader_charges_e": {"Mo1": 0.79, "C2": -0.52, "C5": -0.13, "C7": -0.36, "C10": -0.35, "C12": -0.14, "C14": -0.15, "C16": -0.22, "C18": -0.21, "C20": -0.19, "O21": -1.09, "C22": 0.07, "O23": -1.14}, "work_function_eV": {"the_layer_alone": 3.62, "with_it": 3.6}, "wavenumbers_cm-1": "1196i 129 144 162 166 187 193 201 213 223 245 255 273 286 308 319 335 343 357 369 373 394 412 435 482 494 555 567 571 639 654 718 730 771 784 799 816 856 884 934 960 1005 1024 1039 1057 1068 1112 1116 1164 1170 1188 1261 1279 1284 1314 1318 1339 1357 1404 1410 1614 2229 2540 2845 3002 3007 3038 3122 3160", "to_the_nearest_spectators_Å": ["H13–H(l) 1.85", "H6–H(l) 2.00", "H9–H(l) 2.10"], "structure_Å": "Mo1 0.00 0.00 0.62; C2 -3.24 -1.24 0.38; H3 -4.28 -1.26 0.85; H4 -3.05 -2.44 0.26; C5 -2.24 -0.82 1.37; H6 -2.58 -0.16 2.17; C7 -1.12 -1.69 1.65; H8 -0.77 -1.66 2.69; H9 -1.42 -2.79 1.42; C10 3.92 -1.73 1.64; H11 5.10 -2.15 0.77; C12 3.13 -2.89 1.99; H13 3.49 -3.91 2.05; C14 1.81 -2.47 2.34; H15 1.03 -3.10 2.76; C16 1.76 -1.03 2.19; H17 1.00 -0.35 2.62; C18 3.08 -0.59 1.84; H19 3.35 0.48 1.76; C20 1.65 1.44 0.19; O21 2.34 2.24 1.00; C22 -1.21 1.66 0.94; O23 -2.04 2.24 1.72; Mo(s) 2.01 0.37 -1.58; Mo(s) -0.35 -1.03 -1.72; Mo(s) -0.17 2.10 -0.96; Mo(s) -2.47 0.50 -0.86; Mo(s) -0.21 -3.02 -0.14; Mo(s) 2.17 -1.95 0.11; Mo(s) -2.78 -2.39 -1.65; Mo(s) -4.94 -0.71 -1.01; Mo(s) 4.56 -0.57 -0.17; Mo(s) 2.28 3.28 -0.85; Mo(s) -2.17 3.50 -0.12; H(l) 4.85 -4.95 1.34; H(l) -4.16 1.05 2.05; H(l) -2.12 -4.27 2.72"}}, "doubts": ["Some of these results are doubtful; see the notes after them."], "notes_on_the_results": {"doubts": ["Mo(CH2CHCH2)Cp(CO)2* has a ring that lies on the surface, and holds its Mo by only one carbon, so it's well on the way to splitting.", "On PET-MAD 8 of 56 starts of Mo(CH2CHCH2)Cp(CO)2* broke up, so it may split where it reaches the slab, as most of those starts put it in a ready hole in the layer. Its state is only the lowest that stayed whole.", "Mo(CH2CHCH2)Cp(CO)2* on the clean face has a ring that lies on the slab, and holds its Mo by only one carbon, so it's well on the way to splitting.", "In rev-vdW-DF2 1 of 5 starts of Mo(CH2CHCH2)Cp(CO)2* on the clean face didn't stay as they were. The lowest of those became MoCp(CO)2* + CH2CHCH2*, 0.60 eV above the given state, which may be short-lived."]}, "run_times": ["a search for a fragment's layers with the learned potential PET-MAD (189 atoms): 6,942 s on 16 vCPUs (AMD EPYC).", "anneals by molecular dynamics, and relaxations with a learned potential, and not DFT (129 atoms): 123 s on one shared H100.", "relaxations with a learned potential, and not DFT (129 atoms): 3 s on one shared H100.", "rev-vdW-DF2 relaxation of a slab in our DFT code, 4 runs (129 atoms): 356 to 793 s each on 16 vCPUs (AMD EPYC).", "rev-vdW-DF2 single point on a slab in our DFT code, with a search for lower electronic states, 4 runs (129 to 152 atoms): 120 to 771 s each on 16 vCPUs (AMD EPYC, Intel Xeon).", "a search for a fragment's poses with the learned potential PET-MAD (122 atoms): 4,320 s on 16 vCPUs (Intel Xeon).", "a search for a step's saddles with the learned potential PET-MAD, 4 runs (122 to 152 atoms): 1,249 to 5,216 s each on 16 vCPUs (Intel Xeon).", "a search for a fragment's poses among spectators with the learned potential PET-MAD (152 atoms): 1,880 s on 16 vCPUs (Intel Xeon).", "rev-vdW-DF2 search for a saddle and its ends in our DFT code, with the learned potential PET-MAD choosing the steps, 2 runs (152 atoms): 1,204 to 2,268 s each on 16 vCPUs (AMD EPYC).", "r²SCAN+rVV10 single point on a slab in our DFT code, with a search for lower electronic states, 2 runs (129 to 152 atoms): 310 to 578 s each on 16 vCPUs (AMD EPYC).", "optB88-vdW single point on a slab in our DFT code, with a search for lower electronic states, 2 runs (129 to 152 atoms): 64 to 77 s each on 16 vCPUs (AMD EPYC).", "RPBE single point on a slab in our DFT code, with a search for lower electronic states, 2 runs (129 to 152 atoms): 52 to 90 s each on 16 vCPUs (AMD EPYC, Intel Xeon).", "rev-vdW-DF2 force constants of an adsorbate by finite differences in our DFT code, 4 runs (152 atoms): 978 to 2,066 s each on 16 vCPUs (AMD EPYC, Intel Xeon)."]}